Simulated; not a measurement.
{"formula": "CrRuO4", "space_group": "I4_1md", "property": "relaxed structure and formation energy", "method": {"name": "r²SCAN+U (U = 1 eV on Cr)", "program": "dft", "known_error": "On oxides and halides with a U in our tests, it missed measured formation enthalpies by 0.03 eV per atom and volumes by 1% on average. Its competing phases and elements may have used one too. Put on one zero, their energies agreed within 0.13 meV per atom in nine of ten, but about one magnetic run in fifty ended in another state."}, "notes": ["A learned potential took the relaxation's first steps, and DFT finished it. No distortion of lower symmetry was looked for, except any that an order of spins or orbitals brings, so the crystal may be unstable against one.", "The hull is built from a list of measured and predicted phases of these elements, in the same method. Most of those were relaxed by a learned potential and then loosely by DFT, which in a few left the potential's cell as it was.", "The energies of the metals with a U, and of O₂, F₂ and Cl₂, each have a shift that is fitted to measured formation enthalpies.", "A label such as O1 counts that element's sites, in the structure's order.", "The formation energy is relative to Cr's fitted energy, hcp Ru and O₂'s fitted energy.", "The calculation leaves out spin–orbit coupling, which is strong on Ru, and can change or remove the moments, and with them the order and any gap.", "r²SCAN+U can choose the wrong magnetic order, or give one to a crystal that really has none."], "caution": "Some of these results are doubtful; see the notes after them.", "values": {"formation_energy_eV_per_atom": -1.703, "energy_above_hull_meV_per_atom": 0, "band_gap_eV": 0.0, "states_at_fermi_level_per_eV_per_atom": 0.07, "unenhanced_sommerfeld_coefficient_mJ_per_K2_per_mol_of_atoms": 0.15, "density_g_per_cm3": 5.86, "volume_Å3_per_atom": 10.26, "magnetic_order": "ferrimagnetic", "kind_of_order_is_decided_in_this_method": true, "net_moment_μB_per_formula_unit": 0.0, "dimensions_of_bonding": 3, "is_polar": true, "nearest_neighbours_Å": {"Ru–O": 1.91, "Cr–O": 1.93}, "neighbours": {"Cr": "6 O (2 at 1.93, 2 at 1.95 and 2 at 1.97 Å) [CrO₆ octahedron, angles 79 to 100°]", "Ru": "6 O (2 at 1.91, 2 at 1.97 and 2 at 1.98 Å) [RuO₆ octahedron, angles 78 to 99°]", "O1": "1 Ru at 1.91 Å and 2 Cr at 1.93 and 1.97 Å", "O2": "1 Cr at 1.95 Å and 2 Ru at 1.97 and 1.98 Å"}, "shortest_distances_of_other_pairs_Å": {"Cr–Ru": 2.9, "Cr–Cr": 3.55, "Ru–Ru": 3.55}, "lowest_mixture_of_other_formulas": [{"formula": "Cr2RuO6", "space_group": "P4_2/mnm", "share_of_atoms": 0.6, "formation_energy_eV_per_atom": -1.835, "structure_is_from": "our own calculations"}, {"formula": "CrRu3O8", "space_group": "Immm", "share_of_atoms": 0.4, "formation_energy_eV_per_atom": -1.502, "structure_is_from": "our own calculations"}], "energy_above_that_mixture_meV_per_atom": -1}, "structure": {"cell": {"a": 6.441, "c": 5.934}, "sites": [["Cr", "4a", 0, 0, 0], ["Ru", "4a", 0, 0, 0.4889], ["O", "8b", 0, 0.1996, 0.2519], ["O", "8b", 0, 0.1925, 0.7469]], "relaxed_in": "r²SCAN+U (U = 1 eV on Cr)", "before_relaxation": {"source": "a calculated one from the Alexandria database", "space_group": "I4_1md", "cell": {"a": 6.469, "c": 6.09}, "sites": [["Cr", "4a", 0, 0, 0], ["Ru", "4a", 0, 0, 0.4922], ["O", "8b", 0, 0.196, 0.2475], ["O", "8b", 0, 0.1978, 0.7423]]}}, "notes_on_the_results": {"notes": ["The states at the Fermi level are averaged over about 0.1 eV. Its bands overlap so little that this average may be what gives it most of them, so they and the Sommerfeld coefficient are only rough.", "Through its 6 O, Cr shares edges with 2 Ru, and corners with 4 Cr (Cr–O–Cr 130°) and 4 Ru. Through its 6 O, Ru shares edges with 2 Cr, and corners with 4 Cr and 4 Ru (Ru–O–Ru 128°).", "Another structure of this formula, one built by analogy with a form of FeRuO₄, in space group P2_1/c, lies 6 meV per atom above the crystal.", "Occupations of the d shells' natural orbitals, out of 1 for each spin, with U = 1 eV on Cr: Cr, majority 0.96, 0.94, 0.88, 0.33, 0.32 and minority 0.26, 0.25, 0.12, 0.11, 0.07.", "The electrons with a U may settle in several states, and this is the lowest that a search found in this cell.", "It has no gap, as the valence and conduction bands overlap, by at least 0.04 eV.", "The crystal comes out as a metal with its U, which suits insulators: a U favours moments, and an order of charges or orbitals that would open a gap can be missed."]}, "run_times": {"relaxation_and_ground_state": ["The learned potential PET-OMat, first guess at the structure, which DFT may not use (12 atoms): 8 s on 4 vCPUs (Intel Xeon).", "r²SCAN+U single point, 4 runs (12 atoms, spin-polarised): from 92 s (72 k-points) to 3.6 min (6×6×6 k-mesh, light settings) on 4 vCPUs (AMD EPYC), summing to 10 min.", "r²SCAN+U single point, 3 runs (24 atoms, 108 k-points, spin-polarised, light settings): 57 s to 2.5 min each on 16 vCPUs (AMD EPYC), summing to 5.2 min.", "r²SCAN+U search for the lowest filling of the orbitals, 3 runs (12 atoms, 3×3×3 k-mesh, spin-polarised, light settings): 9 to 38 s each on 4 vCPUs (AMD EPYC), summing to 56 s.", "r²SCAN+U single point, 17 runs (12 atoms): from 8 s (45 k-points, spin-polarised, light settings) to 42 s (6×6×6 k-mesh, spin-polarised, light settings) on 4 vCPUs (AMD EPYC), summing to 5.0 min.", "r²SCAN+U single point, 13 runs (spin-polarised): from 11 s (24 atoms, 108 k-points, light settings) to 60 s (24 atoms, 360 k-points) on 16 vCPUs (AMD EPYC), summing to 5.1 min.", "r²SCAN+U relaxation, 8 runs (spin-polarised): from 12 s (12 atoms, 7×7×7 k-mesh, 2 steps) to 91 s (24 atoms, 144 k-points, 9 steps) on 16 vCPUs (AMD EPYC), summing to 5.2 min.", "r²SCAN+U single point with band energies, 5 runs (12 atoms, 9×9×9 k-mesh, spin-polarised): from 15 s (bands at 10 k-points) to 52 s (bands at 572 k-points) on 16 vCPUs (AMD EPYC), summing to 2.1 min.", "Together these used 5.8 vCPU-hours."]}}